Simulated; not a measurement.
{"formula": "Rb2LiRhH6", "space_group": "P-3m1", "property": "orbital make-up of the electronic states", "method": {"name": "r²SCAN, with Löwdin's projections of the states", "program": "our DFT code", "known_error": "In our tests on 61 crystals, our DFT code and VASP agreed within 0.05 eV on a centre and 1 point on a share nine times in ten, but another choice of orbitals often changes a share by 10 to 60% of itself, and typically moves a centre by 0.1 eV, or by 0.3 for an early metal's d and 0.7 for a metal's p."}, "notes": ["Our DFT code projects the states on free atoms' orbitals, made orthogonal by Löwdin's method, and our own script averages over energy, so counts and shares are approximate.", "A shell's centre is the mean energy of the middle 80% of its filled states, over all its element's atoms, and its marks are the means around their 10% and 90% points. Its count includes its share of the bonds, so a formally empty shell has one too.", "Energies are from the valence-band top, and states are counted down to −12 eV, or −17 for Rb 4p. A shell may have gaps between its marks, so its centre is a mean and needn't be a level. Weight in a distant band can pull a mark far out, and the centre too.", "The shares of the highest filled and the lowest empty state are means over any states that are degenerate with them. Those within 0.3 eV can differ, since a flatter band nearby can outweigh that state.", "These states are calculated without spin–orbit coupling, which would split Rb 4p.", "The remaining notes are on the crystal's structure and ground state.", "The gap in r²SCAN is typically 20 to 30% too narrow, by our tests."], "caution": "Some of these results are doubtful; see the notes after them.", "structure": {"cell": {"a": 5.965, "c": 4.9}, "sites": [["Rb", "2d", "1/3", "2/3", 0.2599], ["Li", "1a", 0, 0, 0], ["Rh", "1b", 0, 0, 0.5], ["H", "6i", 0.1315, 0.8685, 0.6986]], "relaxed_in": "r²SCAN", "starting_structure": "a calculated one, made by putting other elements into a structure from the Materials Project or the Crystallography Open Database and relaxing it with the learned potential PET-OMat"}, "values": {"filled_shells": {"Rb 4p": {"electrons_per_atom": 6.0, "centre_eV": -9.93, "lower_mark_eV": -10.1, "upper_mark_eV": -9.8}, "Rh 4d": {"electrons_per_atom": 8.4, "centre_eV": -0.96, "lower_mark_eV": -3.5, "upper_mark_eV": 0.0}, "H 1s": {"electrons_per_atom": 1.3, "centre_eV": -1.82, "lower_mark_eV": -4.0, "upper_mark_eV": -0.7}}, "shares_within_0.3_eV_of_the_valence_band_top_percent": {"Rh 4d": 97, "H 1s": 1, "the rest": 2}, "shares_within_0.3_eV_of_the_conduction_band_bottom_percent": {"H 1s": 33, "Rh 4d": 25, "the rest": 42}, "shares_of_the_highest_filled_state_percent": {"Rh 4d": 99, "the rest": 1}, "shares_of_the_lowest_empty_state_percent": {"H 1s": 29, "Rh 4d": 27, "the rest": 44}}, "ground_state": {"method": "r²SCAN", "program": "our DFT code", "energy_above_hull_meV_per_atom": 0, "magnetic_order": "none"}, "notes_on_the_results": {"notes": ["The highest energy at which Rb 4p holds most of the states is −9.71 eV, and the next band begins 5.05 eV above that.", "The rest of the states lies in shells that aren't named, such as most elements' outer s, or in no orbital, as between the atoms. At the conduction-band bottom it is so large that the named shells are a poor description. Most metals' empty p shells aren't projected on, so their neighbours' counts and shares take in part of that weight."]}, "run_times": {"this_property": ["Our DFT code, r²SCAN single point with density of states (10 atoms, 5×5×5 k-mesh, 1,452-point k-mesh for the density of states): 5 s on 16 vCPUs (AMD EPYC)."]}}